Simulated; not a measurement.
{"material": "amorphous Mg₀.₈Ti₀.₂O₀.₈₇N₀.₂₂ on GaSb", "family": "amorphous insulators on silicon, germanium and other cubic channels", "design": {"channel": "GaSb", "host": "Mg", "guest": "Ti", "share": 0.2, "nitrogen": 0.2}, "what": "one cell of amorphous Mg₀.₈Ti₀.₂O₀.₈₇N₀.₂₂", "formula": "Mg48Ti12N12O54", "method": "Quenched from the melt with the learned potential PET-MAD, which also gave the vibrations, and relaxed with its cell in r²SCAN (our DFT code). The gap with vibrations is from one snapshot, so its difference from the gap at rest is noisy. A gap is at Γ. It passes over one filled level for every 20 anions, and up to as many empty ones that are spread over fewer than ten atoms. The optical permittivity is from r²SCAN in VASP.", "check_against_measurements": {"summary": "This method failed its check, against internal photoemission from one group on 12 channels and photoemission from seven groups on silicon. Between channels, a change in the insulator's conduction edge over the channel's valence edge was 0.68 eV off (root mean square), where 0.5 was allowed and predicting no change gives 0.70. A change of insulator was 0.69 eV off for electrons, against 0.64, and 0.87 for holes, against 0.92. Without silica, both were about twice as far off as predicting no change. Against internal photoemission, the conduction edges of insulators other than silica lay 0.5 eV too low on silicon, on average, and 0.5 eV too high on germanium. Barriers for holes were 0.7 eV too high on average, and Al₂O₃'s and HfO₂'s on silicon 0.9 to 2.3 eV too high. Nine of the alloy channels weren't compared, SiGe among them. The channel's gap, which the barrier for electrons subtracts, is unchecked, as are the density, the permittivity and the bonds.", "properties": {}}, "caveats": ["By our own rule, a cell is partly crystallised if its cations' strongest Bragg peak is over half a perfect crystal's. Glassy ones have 0.15 to 0.4 of it, and some lie between.", "The hybrid's gaps of these glasses can miss those of real films by about 2 eV either way. Silica's is 9.9 eV against a measured 8.9 (Afanas'ev and Stesmans, 2000)."], "quench_ps": 14.1, "partly_crystallised": false, "density_g_cm3": 3.107, "optical_permittivity_zz": 3.619, "gap_ev": {"r2scan": 3.244, "hse06": 4.14, "dielectric_dependent_pbe0": 5.095, "dielectric_dependent_pbe0_with_vibrations": 4.848}, "cations": {"Mg": {"anions_around": 4.562, "median_bond_angstrom": 2.045}, "Ti": {"anions_around": 5.0, "median_bond_angstrom": 1.927}}, "largest_force_left_ev_angstrom": 0.024, "structure_from_learned_potential": {"lattice_angstrom": [[11.426, 0.0, 0.0], [0.0, 11.426, 0.0], [0.0, 0.0, 11.426]], "sites_fractional": [["Mg", 0.9012, 0.397, 0.9151], ["Ti", 0.1777, 0.8562, 0.5246], ["Mg", 0.8317, 0.1349, 0.2873], ["O", 0.1846, 0.5669, 0.7667], ["O", 0.5178, 0.4064, 0.3927], ["O", 0.4946, 0.9784, 0.3333], ["Mg", 0.5149, 0.1285, 0.6474], ["O", 0.6264, 0.2691, 0.6227], ["N", 0.4447, 0.7171, 0.3188], ["O", 0.9771, 0.2454, 0.2402], ["Mg", 0.2289, 0.2078, 0.913], ["Mg", 0.3705, 0.6782, 0.1568], ["O", 0.0302, 0.4544, 0.3762], ["N", 0.1792, 0.076, 0.5082], ["Mg", 0.2276, 0.9898, 0.0693], ["Mg", 0.6169, 0.6758, 0.2476], ["Mg", 0.8014, 0.7315, 0.8585], ["O", 0.9108, 0.9996, 0.9747], ["Ti", 0.5618, 0.6133, 0.7372], ["O", 0.8132, 0.3803, 0.5114], ["Mg", 0.929, 0.7838, 0.6346], ["Mg", 0.0022, 0.0469, 0.4989], ["O", 0.9042, 0.1745, 0.5531], ["Mg", 0.4883, 0.5745, 0.4223], ["O", 0.8634, 0.2422, 0.0178], ["O", 0.1359, 0.1494, 0.0592], ["O", 0.6807, 0.5649, 0.6503], ["O", 0.514, 0.2118, 0.8091], ["Mg", 0.0845, 0.3165, 0.0821], ["O", 0.094, 0.7171, 0.9827], ["O", 0.0775, 0.3301, 0.6405], ["Mg", 0.6912, 0.421, 0.3922], ["O", 0.7764, 0.4049, 0.2406], ["Ti", 0.9806, 0.8445, 0.0019], ["O", 0.2448, 0.285, 0.3934], ["Mg", 0.0471, 0.6522, 0.8269], ["O", 0.7993, 0.83, 0.5221], ["N", 0.5935, 0.9258, 0.0106], ["O", 0.6571, 0.0525, 0.5632], ["O", 0.2215, 0.8472, 0.3662], ["O", 0.3144, 0.375, 0.6408], ["Mg", 0.5589, 0.8341, 0.3949], ["Mg", 0.4843, 0.2541, 0.9706], ["O", 0.2968, 0.6012, 0.0116], ["Ti", 0.744, 0.2209, 0.527], ["Mg", 0.3597, 0.8892, 0.2717], ["Mg", 0.0068, 0.1411, 0.9406], ["Mg", 0.261, 0.5577, 0.6051], ["N", 0.692, 0.2033, 0.3755], ["Mg", 0.7303, 0.8758, 0.1248], ["Mg", 0.7475, 0.6578, 0.5172], ["Mg", 0.9826, 0.3359, 0.4987], ["O", 0.2384, 0.0597, 0.2498], ["O", 0.2631, 0.1379, 0.7605], ["Ti", 0.2789, 0.1285, 0.4008], ["Ti", 0.5852, 0.5279, 0.9885], ["O", 0.767, 0.0437, 0.1577], ["O", 0.6318, 0.1924, 0.0371], ["Mg", 0.8548, 0.856, 0.3554], ["O", 0.1992, 0.6309, 0.2379], ["O", 0.3122, 0.3543, 0.895], ["Mg", 0.1365, 0.5834, 0.0871], ["Mg", 0.8716, 0.5895, 0.0406], ["O", 0.6276, 0.7033, 0.8618], ["O", 0.6998, 0.822, 0.284], ["O", 0.0115, 0.0864, 0.7769], ["Mg", 0.2534, 0.788, 0.9589], ["Mg", 0.3413, 0.4403, 0.0364], ["O", 0.9405, 0.0123, 0.3421], ["Mg", 0.0593, 0.0625, 0.2219], ["Mg", 0.3685, 0.0349, 0.8519], ["N", 0.9912, 0.4707, 0.1072], ["O", 0.4929, 0.9719, 0.7467], ["O", 0.2407, 0.3687, 0.1556], ["Ti", 0.9359, 0.4033, 0.2452], ["Mg", 0.5249, 0.0652, 0.1138], ["O", 0.9675, 0.7338, 0.3416], ["Mg", 0.6847, 0.2521, 0.785], ["O", 0.9, 0.5703, 0.8578], ["Mg", 0.3398, 0.595, 0.8395], ["Mg", 0.1658, 0.3971, 0.7784], ["N", 0.2856, 0.879, 0.641], ["Mg", 0.2796, 0.6782, 0.3834], ["Mg", 0.9582, 0.2332, 0.7141], ["Ti", 0.6816, 0.9015, 0.6075], ["O", 0.3384, 0.8462, 0.1021], ["Mg", 0.8828, 0.9798, 0.8025], ["O", 0.74, 0.4776, 0.9996], ["Mg", 0.3819, 0.356, 0.4829], ["Mg", 0.4271, 0.3529, 0.7634], ["O", 0.8327, 0.3372, 0.7699], ["Mg", 0.1561, 0.9952, 0.7407], ["N", 0.5151, 0.4067, 0.0756], ["Mg", 0.6309, 0.9786, 0.8462], ["O", 0.424, 0.1657, 0.4963], ["O", 0.3721, 0.1226, 0.0126], ["O", 0.0736, 0.9061, 0.1314], ["O", 0.4107, 0.6402, 0.6684], ["Mg", 0.2033, 0.4443, 0.3177], ["Ti", 0.4247, 0.8245, 0.6863], ["O", 0.2184, 0.9472, 0.9013], ["Mg", 0.7039, 0.3409, 0.0976], ["O", 0.0668, 0.309, 0.8993], ["O", 0.9589, 0.8092, 0.8107], ["O", 0.7489, 0.0998, 0.8444], ["N", 0.5078, 0.4989, 0.8374], ["Mg", 0.0996, 0.7841, 0.2539], ["O", 0.9079, 0.6194, 0.5872], ["O", 0.0368, 0.9036, 0.5901], ["O", 0.3141, 0.5186, 0.4404], ["Mg", 0.2155, 0.2236, 0.6187], ["O", 0.7476, 0.8795, 0.7552], ["O", 0.3983, 0.7688, 0.8575], ["Mg", 0.0143, 0.6169, 0.4504], ["Ti", 0.7743, 0.1119, 0.0126], ["Ti", 0.5357, 0.1321, 0.3709], ["O", 0.6615, 0.592, 0.3904], ["N", 0.5567, 0.8049, 0.577], ["Mg", 0.4851, 0.3559, 0.2393], ["Ti", 0.5229, 0.7841, 0.9751], ["Mg", 0.8321, 0.4821, 0.6735], ["Mg", 0.2955, 0.1992, 0.1613], ["N", 0.8493, 0.766, 0.04], ["O", 0.1625, 0.6875, 0.5233], ["N", 0.5481, 0.6649, 0.0823], ["N", 0.4578, 0.1863, 0.2438]]}, "structure_after_r2scan": {"lattice_angstrom": [[11.338, 0.026, 0.007], [0.026, 11.28, -0.106], [0.007, -0.106, 11.59]], "sites_fractional": [["Mg", 0.9028, 0.395, 0.9116], ["Ti", 0.1761, 0.8537, 0.5248], ["Mg", 0.8316, 0.1364, 0.2857], ["O", 0.1852, 0.5653, 0.7647], ["O", 0.52, 0.4053, 0.3931], ["O", 0.4584, 0.9847, 0.3667], ["Mg", 0.5167, 0.1258, 0.6437], ["O", 0.6264, 0.2698, 0.6295], ["N", 0.4412, 0.7165, 0.3186], ["O", 0.9748, 0.2472, 0.239], ["Mg", 0.2314, 0.2166, 0.9212], ["Mg", 0.3724, 0.6729, 0.1583], ["O", 0.0307, 0.4527, 0.3783], ["N", 0.1807, 0.0806, 0.5002], ["Mg", 0.236, 0.9961, 0.0652], ["Mg", 0.6163, 0.6807, 0.2533], ["Mg", 0.7993, 0.7279, 0.8584], ["O", 0.9122, 0.0008, 0.9752], ["Ti", 0.5631, 0.6119, 0.7461], ["O", 0.8139, 0.3835, 0.5152], ["Mg", 0.925, 0.7873, 0.6382], ["Mg", 0.0035, 0.0456, 0.4904], ["O", 0.9062, 0.173, 0.5518], ["Mg", 0.4877, 0.5756, 0.423], ["O", 0.8673, 0.2454, 0.0144], ["O", 0.1324, 0.1474, 0.0614], ["O", 0.6851, 0.5695, 0.6584], ["O", 0.508, 0.2027, 0.8067], ["Mg", 0.074, 0.3128, 0.0852], ["O", 0.0908, 0.7098, 0.9809], ["O", 0.0786, 0.3277, 0.6403], ["Mg", 0.6932, 0.4211, 0.3963], ["O", 0.7698, 0.4017, 0.2421], ["Ti", 0.9816, 0.8432, 0.0022], ["O", 0.2594, 0.274, 0.3609], ["Mg", 0.0464, 0.6501, 0.8233], ["O", 0.796, 0.8276, 0.5227], ["N", 0.5912, 0.9316, 0.0096], ["O", 0.6575, 0.0495, 0.5648], ["O", 0.2147, 0.8469, 0.3667], ["O", 0.3156, 0.3726, 0.6351], ["Mg", 0.545, 0.84, 0.4008], ["Mg", 0.4837, 0.2682, 0.9621], ["O", 0.2989, 0.6024, 0.0108], ["Ti", 0.7455, 0.2229, 0.5324], ["Mg", 0.3509, 0.89, 0.2677], ["Mg", 0.0102, 0.1404, 0.9375], ["Mg", 0.2616, 0.555, 0.604], ["N", 0.6951, 0.2008, 0.3837], ["Mg", 0.724, 0.8799, 0.1269], ["Mg", 0.7481, 0.6537, 0.5228], ["Mg", 0.983, 0.3368, 0.5008], ["O", 0.2462, 0.0511, 0.2423], ["O", 0.2584, 0.1425, 0.7652], ["Ti", 0.2892, 0.1144, 0.397], ["Ti", 0.5866, 0.5345, 0.9907], ["O", 0.7589, 0.0536, 0.1536], ["O", 0.6339, 0.2032, 0.0219], ["Mg", 0.848, 0.8549, 0.3584], ["O", 0.1987, 0.6317, 0.2345], ["O", 0.3178, 0.3622, 0.8893], ["Mg", 0.1374, 0.5776, 0.0867], ["Mg", 0.8736, 0.5923, 0.0396], ["O", 0.6247, 0.7033, 0.8694], ["O", 0.6889, 0.8363, 0.2873], ["O", 0.0115, 0.0824, 0.777], ["Mg", 0.2519, 0.7835, 0.958], ["Mg", 0.3406, 0.4408, 0.0374], ["O", 0.9406, 0.0098, 0.3357], ["Mg", 0.062, 0.0597, 0.2167], ["Mg", 0.3773, 0.0492, 0.8497], ["N", 0.986, 0.4727, 0.1139], ["O", 0.4945, 0.9674, 0.7455], ["O", 0.2318, 0.3738, 0.1466], ["Ti", 0.9317, 0.4068, 0.2484], ["Mg", 0.5292, 0.0813, 0.1], ["O", 0.9605, 0.7287, 0.342], ["Mg", 0.6836, 0.248, 0.7891], ["O", 0.8997, 0.5673, 0.8553], ["Mg", 0.3399, 0.5857, 0.8405], ["Mg", 0.1682, 0.3939, 0.7768], ["N", 0.2813, 0.8786, 0.6432], ["Mg", 0.2763, 0.6761, 0.3807], ["Mg", 0.96, 0.2277, 0.7105], ["Ti", 0.677, 0.8974, 0.6093], ["O", 0.3531, 0.8434, 0.0933], ["Mg", 0.8831, 0.9764, 0.805], ["O", 0.7417, 0.4829, 0.9996], ["Mg", 0.3787, 0.3531, 0.4746], ["Mg", 0.4314, 0.35, 0.7537], ["O", 0.8338, 0.332, 0.7691], ["Mg", 0.1599, 0.9927, 0.7494], ["N", 0.5149, 0.4144, 0.0782], ["Mg", 0.6317, 0.9688, 0.8457], ["O", 0.4254, 0.176, 0.497], ["O", 0.3724, 0.1352, 0.0131], ["O", 0.0784, 0.9007, 0.1294], ["O", 0.4123, 0.6336, 0.6713], ["Mg", 0.2025, 0.4411, 0.3127], ["Ti", 0.4208, 0.82, 0.6892], ["O", 0.2261, 0.9471, 0.9025], ["Mg", 0.7125, 0.3451, 0.0913], ["O", 0.0704, 0.3114, 0.9022], ["O", 0.9616, 0.8095, 0.8121], ["O", 0.7487, 0.0937, 0.8438], ["N", 0.5167, 0.4907, 0.84], ["Mg", 0.0922, 0.782, 0.2557], ["O", 0.9109, 0.6198, 0.592], ["O", 0.0338, 0.9037, 0.5842], ["O", 0.3111, 0.5153, 0.4374], ["Mg", 0.219, 0.2182, 0.6196], ["O", 0.749, 0.8712, 0.7531], ["O", 0.3983, 0.7634, 0.8562], ["Mg", 0.0125, 0.6171, 0.4533], ["Ti", 0.7763, 0.1135, 0.0085], ["Ti", 0.5374, 0.1336, 0.3736], ["O", 0.6629, 0.5948, 0.393], ["N", 0.551, 0.8016, 0.5771], ["Mg", 0.5045, 0.3552, 0.2382], ["Ti", 0.5085, 0.793, 0.988], ["Mg", 0.8353, 0.4837, 0.6815], ["Mg", 0.2966, 0.2087, 0.1779], ["N", 0.848, 0.7699, 0.0407], ["O", 0.163, 0.6856, 0.5222], ["N", 0.5533, 0.6739, 0.0868], ["N", 0.4725, 0.1829, 0.2413]]}, "run_times": ["r²SCAN and HSE06 on the channel's crystal in our DFT code (8 atoms): 64 s on 16 vCPUs (AMD EPYC).", "melt, quench and vibrations of the glass with PET-MAD, 6 runs (126 atoms): 1,205 to 3,466 s each on 4 vCPUs (AMD EPYC, Intel Xeon).", "r²SCAN relaxation of the glass in our DFT code, 6 runs (126 atoms): 212 to 1,013 s each on 16 vCPUs (AMD EPYC, Intel Xeon).", "levels of the glass in our DFT code, once with HSE06 and twice with dielectric-dependent PBE0, 6 runs (126 atoms): 487 to 698 s each on 16 vCPUs (AMD EPYC, Intel Xeon).", "melt and quench of the insulator on the channel with PET-MAD, 10 runs (289 atoms): 868 to 2,065 s each on 16 vCPUs (AMD EPYC, Intel Xeon).", "r²SCAN relaxation of the stack in our DFT code, 10 runs (289 atoms): 389 to 1,651 s each on 16 vCPUs (AMD EPYC, Intel Xeon)."]}